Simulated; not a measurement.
{"formula": "HfP2S6", "space_group": "P4_2/m", "property": "effective masses", "method": {"name": "r²SCAN without spin–orbit coupling or phonons, as the bare bands' conductivity masses, averaged over each edge's carriers at 300 K", "program": "The DFT code and BoltzTraP2 26.3.1", "known_error": "In our tests against HSE06 with spin–orbit coupling, r²SCAN's mean masses were 8% off for the electrons of 12 semiconductors and 13% off for the holes of nine, which were mostly too light."}, "notes": ["A carrier's mass is the harmonic mean over directions.", "The distance to the next band is the least at one k-point, among the states within 0.1 eV of the edge.", "Spin–orbit coupling splits a degenerate valence top, and can make the holes' density-of-states mass lighter.", "The remaining notes are on the crystal's structure and ground state.", "The gap in r²SCAN is typically 20 to 30% too narrow, by our tests."], "caution": "The crystal's structure or ground state is in some doubt; see the notes after the results.", "structure": {"cell": {"a": 6.779, "c": 9.53}, "sites": [["Hf", "2e", 0, 0, 0.25], ["P", "4j", 0.0545, 0.3421, 0], ["S", "4j", 0.1816, 0.8424, 0], ["S", "8k", 0.2057, 0.3045, 0.1798]], "relaxed_in": "r²SCAN", "starting_structure": "a guess, made by putting other elements into another crystal's structure, and relaxing or resizing it with learned potentials"}, "values": {"electron_mass_mₑ": 0.88, "electron_masses_by_direction_mₑ": {"in the ab plane": 0.87, "along c": 0.91}, "electron_density_of_states_mass_mₑ": 0.85, "effective_density_of_conduction_states_at_300_K_per_cm3": 2e+19, "conduction_bottom_at": "M", "distance_to_the_next_conduction_band_eV": 0.56, "hole_mass_mₑ": 0.93, "hole_masses_by_direction_mₑ": {"in the ab plane": 1.9, "along c": 0.46}, "hole_density_of_states_mass_mₑ": 3.2, "effective_density_of_valence_states_at_300_K_per_cm3": 1.4e+20, "valence_top_at": "Γ", "distance_to_the_next_valence_band_eV": 0.0}, "ground_state": {"method": "r²SCAN", "program": "dft", "energy_above_hull_meV_per_atom": 25, "magnetic_order": "none"}, "notes_on_the_results": {"notes": ["Two bands meet at the valence top, to within 5 meV.", "The remaining notes are on the crystal's structure and ground state.", "The crystal lies 25 meV per atom above another structure of this formula, one from the Materials Project in space group Fdd2."]}, "run_times": {"this_property": ["r²SCAN single point with band energies, 6 runs (18 atoms, 36 k-points): from 7 s (bands at 22 k-points) to 24 s (bands at 320 k-points) on 16 vCPUs, summing to 1.7 min.", "BoltzTraP2, band interpolation and Boltzmann transport (18 atoms, 5 bands, 650 irreducible k-points): 10 s on 4 vCPUs (Intel Xeon).", "Together these used 28 vCPU-minutes."]}}